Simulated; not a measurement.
{"formula": "ReH7C2O5", "space_group": "P-1", "property": "refractive index and optical absorption", "method": {"name": "r²SCAN+rVV10 by independent particles, moved to HSE06's gap, without excitons, local fields, phonons or spin–orbit coupling", "program": "dft", "known_error": "In our tests on three crystals of molecules or rare-gas atoms the refractive index was 6 to 9% too high, partly because their relaxed cells are denser than the measured ones."}, "notes": ["If p, d or f levels of Re form a band edge, spin–orbit coupling mixes them, which can brighten a weak or forbidden transition, though not one that parity forbids.", "The onsets rest on HSE06's gap, which is too narrow in such crystals, and leave out excitons, which lower a real edge and so take back much of that error, or reverse it. In our two tests, that gap lay 0.3 and 0.4 eV above the measured edge of absorption.", "Coordinates of k are in the reciprocal axes of the conventional cell.", "The remaining notes are on the crystal's structure and ground state.", "In a crystal of molecules, the gap in r²SCAN+rVV10 was typically 35 to 45% narrower than by G₀W₀ in our tests."], "structure": {"cell": {"a": 6.175, "b": 6.555, "c": 7.863, "alpha": 109.55, "beta": 100.79, "gamma": 109.32}, "sites": [["Re", "2i", 0.03, 0.2644, 0.1761], ["H", "2i", 0.1064, 0.1502, 0.6691], ["H", "2i", 0.2477, 0.4155, 0.8876], ["H", "2i", 0.36, 0.9689, 0.3184], ["H", "2i", 0.3795, 0.2054, 0.8394], ["H", "2i", 0.3412, 0.7876, 0.5754], ["H", "2i", 0.422, 0.244, 0.5134], ["H", "2i", 0.5178, 0.7704, 0.8373], ["C", "2i", 0.2098, 0.2271, 0.8212], ["C", "2i", 0.4637, 0.1631, 0.3863], ["O", "2i", 0.0698, 0.3079, 0.4086], ["O", "2i", 0.0637, 0.1048, 0.9098], ["O", "2i", 0.1845, 0.5388, 0.1842], ["O", "2i", 0.2714, 0.7931, 0.9122], ["O", "2i", 0.3999, 0.2628, 0.2568]], "relaxed_in": "r²SCAN+rVV10", "starting_structure": "a measured one from the Crystallography Open Database"}, "values": {"refractive_index_at_long_wavelengths": 1.85, "electronic_permittivity": 3.42, "refractive_index_at_589_nm": 1.89, "refractive_index_at_589_nm_by_polarisation": {"at 40° from b": 1.76, "at 48° from a": 1.92, "at 32° from c": 1.99}, "birefringence_at_long_wavelengths": 0.208, "birefringence_at_589_nm": 0.229, "abbe_number": 27, "onset_of_direct_absorption_at_1_per_μm_eV": 4.83, "onset_above_band_gap_eV": 0.07, "onset_of_direct_absorption_at_10_per_μm_eV": 4.87, "direct_absorption_at_589_nm_per_μm": 0, "efficiency_of_an_ideal_solar_cell_0.5_μm_thick_by_direct_absorption_percent": 0.0}, "ground_state": {"method": "r²SCAN+rVV10", "program": "dft", "energy_above_hull_meV_per_atom": 192, "magnetic_order": "none"}, "notes_on_the_results": {"notes": ["Every transition is moved up by 1.19 eV, which makes the least direct gap 4.83 eV, as in HSE06. The band gap in HSE06 is 4.77 eV, and without phonons nothing is absorbed between the two.", "The transition across r²SCAN+rVV10's least direct gap, at the zone-boundary point k = (0.5, 0, 0), is weak: its Kane energy 2|p|²/m is 0.25 eV, as a mean over polarisations. The first transition at that point whose mean Kane energy is 1 eV or more lies 0.93 eV higher. But absorption is strong just above that gap, so the transition across the least direct gap doesn't describe the edge.", "The polarisations' onsets lie close together: their spread, from where one reaches 1 per μm to where all do, is 0.07 eV.", "Up to 12 eV, the mean ε₂, smoothed by 0.1 eV, has peaks of 7.2 at 6.0 eV, 3.1 at 9.1 eV and 2.9 at 10.6 eV.", "The remaining notes are on the crystal's structure and ground state.", "Its volume ends 6% smaller than in the measured structure from which it began. The calculation leaves out thermal and zero-point expansion."]}, "run_times": {"this_property": ["HSE06 single point with band energies (30 atoms, 3×3×3 k-mesh, bands at 8 k-points): 19 s on 16 vCPUs (AMD EPYC).", "r²SCAN+rVV10 single point with independent-particle optics (30 atoms, 75 k-points, 139 bands, k·p interpolation between the k-points): 26 s on 16 vCPUs (AMD EPYC).", "r²SCAN+rVV10 single point with independent-particle optics (30 atoms, 75 k-points, 1 k-point for the optics, 55 empty bands): 18 s on 16 vCPUs (AMD EPYC).", "Together these used 17 vCPU-minutes."]}}